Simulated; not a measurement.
{"formula": "ZnGa2S4", "space_group": "I-4", "property": "Seebeck coefficient against doping and temperature", "of": {"carriers": "holes"}, "method": {"name": "Boltzmann equation at a constant relaxation time, on HSE06's bands with spin–orbit coupling, as our own script fitted them to its levels and r²SCAN's", "program": "The DFT code and BoltzTraP2 26.3.1"}, "notes": ["BoltzTraP2 interpolated the bands from 309 k-points that symmetry leaves distinct, and misses further points near the edges by about 1 meV.", "Each mass is that of one parabolic band with as many holes and the same conductivity or Seebeck coefficient.", "The values without an axis are for grains of all orientations side by side.", "While one sign of carrier conducts, the coefficient depends on how the relaxation time changes with energy, and not on its length. The second set of values has scattering in proportion to the density of states, which in doped crystals missed measurements by more, nearly always falling short, and sometimes had the wrong sign.", "Doping only moves the Fermi level in the static crystal's bands, which is crude at 10²¹ per cm³. Phonon drag and polarons are left out, and whether the crystal can be so doped or so heated isn't calculated.", "The remaining notes are on the crystal's structure and ground state.", "The gap in r²SCAN is typically 20 to 30% too narrow, by our tests."], "caution": "Some of these results are doubtful; see the notes after them.", "structure": {"cell": {"a": 5.311, "c": 10.399}, "sites": [["Zn", "2a", 0, 0, 0], ["Ga", "2b", 0, 0, 0.5], ["Ga", "2c", 0, 0.5, 0.25], ["S", "8g", 0.241, 0.2503, 0.6301]], "relaxed_in": "r²SCAN", "starting_structure": "a calculated one from the Materials Project"}, "values": {"net_doping_per_cm3": [1e+18, 1e+19, 1e+20, 1e+21], "seebeck_coefficient_microvolt_per_K": {"300 K": [619, 422, 236, 92], "600 K": [728, 530, 334, 156], "900 K": [782, 584, 386, 197]}, "seebeck_coefficient_with_scattering_by_density_of_states_microvolt_per_K": {"300 K": [530, 334, 160, 53], "600 K": [648, 450, 258, 97], "900 K": [710, 512, 316, 136]}, "seebeck_coefficient_by_axis_microvolt_per_K": {"a": {"300 K": [617, 420, 234, 92], "600 K": [726, 528, 332, 154], "900 K": [779, 581, 384, 194]}, "c": {"300 K": [623, 426, 239, 93], "600 K": [732, 534, 338, 160], "900 K": [787, 589, 392, 202]}}, "conductivity_over_relaxation_time_1e18_per_ohm_m_s": {"300 K": [0.026, 0.26, 2.6, 25], "600 K": [0.025, 0.25, 2.5, 24], "900 K": [0.023, 0.23, 2.2, 21]}, "conductivity_over_relaxation_time_by_axis_1e18_per_ohm_m_s": {"a": {"300 K": [0.026, 0.26, 2.6, 25], "600 K": [0.025, 0.24, 2.4, 23], "900 K": [0.022, 0.22, 2.2, 21]}, "c": {"300 K": [0.026, 0.26, 2.6, 26], "600 K": [0.026, 0.26, 2.6, 25], "900 K": [0.024, 0.24, 2.4, 23]}}, "fermi_level_below_the_valence_band_top_eV": {"300 K": [-0.11, -0.05, 0.02, 0.13], "600 K": [-0.29, -0.17, -0.05, 0.11], "900 K": [-0.5, -0.32, -0.14, 0.07]}, "conductivity_mass_in_electron_masses": {"300 K": [1.1, 1.1, 1.1, 1.1], "600 K": [1.1, 1.1, 1.1, 1.2], "900 K": [1.2, 1.2, 1.3, 1.3]}, "seebeck_mass_in_electron_masses": {"300 K": [2.7, 2.7, 2.8, 3.3], "600 K": [3.1, 3.1, 3.1, 3.2], "900 K": [3.1, 3.1, 3.1, 3.1]}, "highest_power_factor_over_relaxation_time_1e10_W_per_m_K2_s": {"300 K": 22, "600 K": 58, "900 K": 83}, "doping_at_that_power_factor_per_cm3": {"300 K": 7e+20, "600 K": 1e+21, "900 K": 1e+21}, "seebeck_coefficient_at_that_power_factor_microvolt_per_K": {"300 K": 110, "600 K": 156, "900 K": 197}, "gap_of_these_bands_eV": 3.52}, "ground_state": {"method": "r²SCAN", "program": "dft", "energy_above_hull_meV_per_atom": 0, "magnetic_order": "none"}, "notes_on_the_results": {"notes": ["The bands are r²SCAN's, corrected by a fit to HSE06's own levels at 56 k-points. Near the edges the fit misses a point that is left out of it by about 2 meV, on average.", "The bands have a gap of 3.52 eV, against a gap of 2.90 eV in r²SCAN with spin–orbit coupling.", "Within 0.3 eV of their top, the valence bands have maxima at Γ (one valley, shared by 2 bands) and at Γ (one valley, 0.09 eV lower).", "The highest power factor is sought among the dopings of 10¹⁷ to 10²¹ per cm³ that give the coefficient the carriers' own sign, and leave the Fermi level within 0.5 eV of the gap. At 600 and 900 K it is still rising at one of those limits."], "on_the_method": {"known_error": "In our only tests with gaps over 1 eV in r²SCAN, on three oxides and TiCoSb, whose gaps reach 2.2 eV, it fell short of all 14 measured coefficients, typically by a third."}}, "run_times": {"this_property": ["r²SCAN+SOC single point with band energies, 3 runs (7 atoms, 75 k-points): from 11 s (bands at 39 k-points) to 31 s (bands at 186 k-points) on 16 vCPUs (AMD EPYC), summing to 68 s.", "r²SCAN+SOC single point with band energies (7 atoms, 75 k-points, bands at 8 k-points): 17 s on 4 vCPUs (AMD EPYC).", "Gaussian-process model of a hybrid's correction to the bands, 3 runs: 2 s each on 4 vCPUs (Intel Xeon), summing to 6 s.", "HSE06+SOC single point with band energies, 2 runs (7 atoms, 32 k-points, light settings): 1.7 min (bands at 20 k-points) and 2.5 min (bands at 28 k-points) on 16 vCPUs (AMD EPYC).", "BoltzTraP2, band interpolation and Boltzmann transport (7 atoms, 16 bands, 309 irreducible k-points): 6 s on 4 vCPUs (Intel Xeon).", "BoltzTraP2, band interpolation and search for valleys (7 atoms, 16 bands, 309 irreducible k-points): 3 s on 4 vCPUs (Intel Xeon).", "Together these used 87 vCPU-minutes."]}}